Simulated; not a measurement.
{"formula": "LaNi2GaSi", "space_group": "P4/nmm", "property": "optical response and colour of a metal", "method": {"name": "r²SCAN", "program": "dft", "known_error": "In our tests on 21 metals, its reflectance near 633 nm missed the measured one by 4 percentage points in the median, but by 19 to 28 in copper, TiN and AuAl₂, and in an earlier test by 38 in VN."}, "notes": ["The spectrum is that of independent particles, without local fields or spin–orbit coupling. The free electrons' damping isn't calculated, but taken as 0.1 eV. The transitions between bands are smeared by 0.1 eV, and their lifetimes, which would smooth peaks and dips, are left out.", "A reflectance is a flat surface's at normal incidence, and the colour is that of its mirror reflection in daylight. They and ε are means over polarisations. The film is free-standing and has that mean ε, and the sunlight is AM1.5G. The sphere is far smaller than the wavelength, and a value for a range is a mean over photon energy.", "r²SCAN misplaces the f levels of La, so the transitions from or to them are unreliable.", "The lowest plasmon is taken as the first energy at which ε₁ rises through zero with an ε₂ under 2, or under 5 if that zero is sharp. The strongest peak of energy loss can lie far higher. Over 8 eV ε₁ often grazes zero, so the plasmon can be many eV wide, and another zero could have counted. Its energy hasn't been tested against measurement."], "structure": {"origin_choice": 2, "cell": {"a": 4.135, "c": 9.748}, "sites": [["La", "2c", 0.25, 0.25, 0.2452], ["Ni", "2a", 0.75, 0.25, 0], ["Ni", "2c", 0.25, 0.25, 0.6414], ["Ga", "2b", 0.75, 0.25, 0.5], ["Si", "2c", 0.25, 0.25, 0.8828]], "relaxed_in": "r²SCAN", "starting_structure": "a guess, made by putting other elements into a known structure and scaling its cell"}, "values": {"unscreened_plasma_energy_of_free_electrons_eV": 4.44, "least_unscreened_plasma_energy_over_polarisations_eV": 3.29, "polarisation_of_plasmon_and_onset": "across c", "lowest_plasmon_eV": 14.41, "interband_onset_eV": null, "reflectance_percent": {"450 nm": 41, "550 nm": 51, "633 nm": 54, "650 nm": 55}, "permittivity_at_633_nm": {"ε1": -3.5, "ε2": 14}, "interband_ε2": {"0.5 eV": 87, "0.75 eV": 39, "1 eV": 20, "1.25 eV": 17, "1.5 eV": 16, "2 eV": 14, "3 eV": 10, "5 eV": 9.8}, "plasmonic_quality_−ε1/ε2_at_633_nm": 0.25, "colour_CIELAB": {"L*": 76, "a*": 0, "b*": 8, "C*": 8}, "sunlight_absorbed_by_an_opaque_piece_percent": 40, "daylight_through_a_10_nm_film_percent": 33, "width_of_hyperbolic_range_eV": 0.0, "absorption_of_a_small_sphere_in_water_um2_per_um3": {"400 to 700 nm": 22, "700 to 1350 nm": 6.9}, "mean_interband_ε2_from_800_to_2500_nm": 30}, "ground_state": {"method": "r²SCAN", "program": "dft", "energy_above_hull_meV_per_atom": 13, "magnetic_order": "none"}, "notes_on_the_results": {"notes": ["The free electrons' plasma energy is 4.44 eV (4.9 across c and 3.3 along c). The plasmon is given for light polarised across c, where the crystal conducts best. That polarisation's ε₁ first rises through zero at 3.64 eV, but with an ε₂ of 7.5 that is too damped to count as a plasmon. The lowest zero that is sharp, or has little loss, is the plasmon at 14.41 eV.", "Up to 8 eV, the mean ε₂ of the transitions between bands has a local peak of 10 at 4.9 eV. For light polarised across c, the ε₂ of the transitions between bands is already over 1 at 0.3 eV, the lowest energy that is looked at, so no onset is given. A clear window, in which it stays under 1 just above the plasmon, is looked for only where the plasmon lies under 5 eV.", "The absorption of a small sphere of it in water has no strong, clear peak between 0.5 and 5 eV, but rises to 49 μm² per μm³ by 5 eV. The sphere's plasmon needs ε₁ near −3.5 and a small ε₂.", "From 2.30 eV to 3.63 eV, ε₁ is negative for one polarisation and positive for another, and that is the widest of several such stretches. But to count as hyperbolic it has to be larger in size than ε₂ in both, and no such range is 0.05 eV wide. Within that stretch it comes nearest at 2.67 eV, where ε is −2.1 + 9.6i across c and 1.9 + 9.1i along c."]}, "run_times": {"this_property": ["r²SCAN single point with independent-particle optics (10 atoms, 384 k-points, 192-point k-mesh for the optics, 162 bands, k·p interpolation between the k-points): 1.8 min on 4 vCPUs (AMD EPYC)."]}}